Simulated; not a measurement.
{"formula": "SrIr4Zn8", "space_group": "I4/mmm", "property": "orbital make-up of the electronic states", "method": {"name": "r²SCAN, with Löwdin's projections of the states", "program": "our DFT code", "known_error": "In our tests on 61 crystals, our DFT code and VASP agreed within 0.05 eV on a centre and 1 point on a share nine times in ten, but another choice of orbitals often changes a share by 10 to 60% of itself, and typically moves a centre by 0.1 eV, or by 0.3 for an early metal's d and 0.7 for a metal's p."}, "notes": ["Our DFT code projects the states on free atoms' orbitals, made orthogonal by Löwdin's method, and our own script averages over energy, so counts and shares are approximate.", "A shell's centre is the mean energy of the middle 80% of its filled states, over all its element's atoms, and its marks are the means around their 10% and 90% points. Its count includes its share of the bonds, so a formally empty shell has one too.", "In our tests against measurement (in arXiv:1505.05245 and arXiv:2007.11150), r²SCAN put the d states of Zn and Cd 1.6 to 3.2 eV too high.", "Energies are from the Fermi level, and states are counted down to −12 eV, or −17 for Zn 3d. A shell may have gaps between its marks, so its centre is a mean and needn't be a level. Weight in a distant band can pull a mark far out, and the centre too.", "Densities of states are of both spins, and are converged to about 5%, except beside narrow peaks and in dips. Those at the Fermi level are averaged over about 0.1 eV, so beside a steep edge they take in its tail.", "The empty d shell of Sr is projected on for the shares, and not for the counts.", "The d shell of Sr is wide enough to take in part of the neighbours' states, so its weight at the Fermi level can be too high.", "These states are calculated without spin–orbit coupling, which would split Ir 5d."], "caution": "Some of these results are doubtful; see the notes after them.", "structure": {"cell": {"a": 8.624, "c": 5.571}, "sites": [["Sr", "2a", 0, 0, 0], ["Ir", "8f", 0.25, 0.25, 0.25], ["Zn", "8i", 0.3328, 0, 0], ["Zn", "8j", 0.2646, 0.5, 0]], "relaxed_in": "r²SCAN", "starting_structure": "a calculated one from the Alexandria database"}, "values": {"filled_shells": {"Ir 5d": {"electrons_per_atom": 8.6, "centre_eV": -2.62, "lower_mark_eV": -5.3, "upper_mark_eV": -0.8}, "Zn 3d": {"electrons_per_atom": 10.0, "centre_eV": -7.43, "lower_mark_eV": -7.9, "upper_mark_eV": -6.9}}, "states_at_the_fermi_level_per_eV_per_atom": 0.35, "mean_states_per_eV_per_atom_in_ranges_from_the_fermi_level": {"−1.5 to 0 eV": 0.48, "−0.3 to 0 eV": 0.39, "0 to 0.3 eV": 0.31, "0 to 1.5 eV": 0.36}, "shares_at_the_fermi_level_percent": {"Ir 5d": 48, "Sr 4d": 8, "Zn 3d": 3, "the rest": 42}, "states_at_the_fermi_level_per_eV_per_atom_of_its_element": {"Sr 4d": 0.34, "Ir 5d": 0.54, "Zn 3d": 0.014}}, "ground_state": {"method": "r²SCAN", "program": "our DFT code", "energy_above_hull_meV_per_atom": 15, "magnetic_order": "none"}, "notes_on_the_results": {"notes": ["Within 1.5 eV of the Fermi level the density of states, per eV and atom and averaged over about 0.1 eV, is highest (0.71) at −0.65 eV. Within 1.5 eV of the Fermi level it is lowest (0.25) at +0.35 eV.", "The rest of the states lies in shells that aren't named, such as most elements' outer s, or in no orbital, as between the atoms. At the Fermi level it is so large that the named shells are a poor description. Most metals' empty p shells aren't projected on, so their neighbours' counts and shares take in part of that weight."]}, "run_times": {"this_property": ["Our DFT code, r²SCAN single point with density of states, 2 runs (13 atoms, 8×8×8 k-mesh, 14×14×14 k-mesh for the density of states): 32 to 34 s each on 16 vCPUs (AMD EPYC).", "Of these, the runs added for the analysis of the shells (methods run: r²SCAN) used 9.1 vCPU-minutes.", "Of these, the runs added for the analysis of the Fermi level (methods run: r²SCAN) used 8.5 vCPU-minutes.", "A calculation may also rest on runs that weren't added for it."]}}